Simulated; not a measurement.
{"material": "amorphous SiO₂/largely crystalline HfO₂ with an oxide layer of 50% Ag and 50% Sn", "family": "dipole layers between amorphous silica and largely crystalline hafnia", "design": {"dopant": "Ag", "codopant": "Sn", "share": 50}, "added_cations_1e14_per_cm2": {"Ag": 3.63, "Sn": 3.63}, "method": "Learned potentials made this structure. NEP89 quenched the two films, and PET-MAD relaxed them, and then, with every mass set to 25 u, melted the middle of the stack at 5000 K, held it at 3200 K for 4.5 ps, cooled it to 1400 K in 9 ps and then to 100 K, and relaxed it. r²SCAN at 500 eV (PAW, Γ point, dipole correction) then relaxed it for up to 12 steps, towards 0.12 eV/Å. Atoms tagged 0 stayed where the potentials put them, and those tagged 2 moved as one body. The undoped stacks' and crystalline oxides' values were calculated beforehand in the DFT code, with the same PAW files. A threshold shift is the vacuum step of a blank, which is the same stack with a layer of HfO₂, less this stack's.", "check_against_measurements": "This method missed its check: for six elements, differences between mean shifts were 0.32 V off, where 0.25 was allowed and predicting no change gives 0.44. That supports a large change's direction, and not its size. The other quantities are unchecked. No measured shift was compared for Ag. No measured shift was compared for Sn.", "limits": "There is no silicon channel, gate metal or fixed charge, and the layer was put at the interface by hand. The potentials have no explicit long-range electrostatics. PET-MAD's energies favour large dipoles more than r²SCAN's do, so it probably exaggerates differences between layers. The slab's free faces can set its gap. The melt's height is fixed by an assumed volume for each oxide, which the added thickness mostly repeats.", "note": "This is one small glass. Its step scatters from glass to glass by 0.6 to 1.2 V, depending on the layer, so only the mean of many is a prediction. A state's shares are as the DFT code divides it among the atoms, and another division would give other shares.", "zero_of_the_shifts": "The blank only adds HfO₂ to HfO₂, which should shift nothing, yet its vacuum step lies 0.26 ± 0.05 V from that of the stack with no layer, for an unknown cause. So the zero of these shifts is unsure by about that much, and those from the blank were mostly more negative than the measured ones.", "threshold_shift_of_all_cells_V": {"mean": -0.548, "standard_error": 0.089, "cells": 108, "mean_from_the_stack_with_no_layer": -0.274}, "r2SCAN": {"vacuum_step_hafnia_less_silica_eV": -1.089, "slab_gap_eV": 2.786, "highest_filled_state_shares": {"Si": 0.01, "O": 0.42, "Hf": 0.01, "Ag": 0.56, "Sn": 0.01}, "lowest_empty_state_shares": {"Si": 0.04, "O": 0.52, "Hf": 0.08, "Ag": 0.2, "Sn": 0.16}, "threshold_shift_V": -0.828, "largest_force_left_eV_per_angstrom": 0.081, "dopants": {"Ag": {"effective_coordination_number": 3.46, "oxygen_bond_angstrom": 2.376, "share_of_its_oxygens_on_Si": 0.56, "share_of_its_oxygens_on_Hf": 0.44}, "Sn": {"effective_coordination_number": 5.37, "oxygen_bond_angstrom": 2.052, "share_of_its_oxygens_on_Si": 0.38, "share_of_its_oxygens_on_Hf": 0.67}}, "Si_O_Si_bridges": 42, "oxygens_on_one_Si": 12, "O_O_bonds": 0}, "structure_from_the_learned_potentials": {"cell_angstrom": [10.5, 10.5, 29.0], "elements": "Si Si O O Si O Si O O O O O Si O O O Si O O O O Si O O Si O O O O O Si O O O O O O Si O O Si O O O Si O O O O O O Si O Si O O O Si O Si Si O Si Si Si Si Si O Si O Si O O O O Hf O Hf O O Hf O O Hf Hf Hf O Hf Hf O Hf O O O O O O O O Hf Hf O O O Hf Hf O Hf O O O O O Hf O O Hf Hf O O O Hf O O O O O Hf O O O Hf Hf O O O O Hf Hf Hf O O O O Ag Ag Sn O O O O O Sn Ag O O O Sn O Ag Sn O", "tags": "111011001010100101001111001110011000111011100111001000000111101000000110222122221111121121111222212122212212221121122211112111211122212211212121111111111111111111", "positions_angstrom": [[8.484, 6.363, 12.566], [9.756, 3.966, 11.611], [9.464, 7.827, 10.146], [8.092, 8.083, 7.949], [0.169, 2.611, 9.262], [7.872, 6.08, 14.047], [3.524, 4.917, 7.974], [3.116, 3.634, 7.03], [3.704, 9.523, 13.164], [4.098, 6.416, 5.482], [4.099, 3.065, 11.621], [0.769, 2.7, 6.053], [4.194, 8.172, 12.396], [2.774, 8.664, 6.452], [2.64, 6.227, 7.615], [7.206, 1.414, 10.175], [5.498, 5.743, 6.115], [0.31, 3.812, 10.366], [1.29, 6.825, 5.527], [4.812, 10.078, 6.046], [10.392, 1.249, 10.082], [4.63, 3.48, 10.184], [9.776, 5.485, 12.206], [2.213, 10.32, 10.507], [6.309, 0.128, 6.241], [5.06, 5.32, 7.621], [8.863, 7.939, 12.659], [5.738, 7.892, 12.805], [3.436, 4.46, 9.514], [6.863, 2.955, 7.684], [2.055, 2.389, 7.009], [5.036, 2.269, 9.178], [3.3, 6.836, 12.735], [10.346, 6.828, 7.868], [1.585, 2.335, 8.568], [8.13, 5.674, 8.962], [1.521, 1.574, 12.202], [6.555, 0.305, 11.254], [5.096, 10.457, 10.612], [6.619, 6.899, 6.058], [10.069, 2.615, 14.375], [1.201, 2.639, 14.685], [7.375, 6.17, 11.419], [3.594, 10.123, 8.482], [2.75, 7.057, 6.221], [8.323, 3.812, 10.85], [5.909, 4.487, 10.16], [7.714, 9.652, 11.105], [6.418, 1.572, 5.481], [9.166, 7.465, 5.627], [9.452, 1.18, 14.732], [3.431, 10.082, 6.875], [10.021, 4.987, 6.116], [7.791, 7.989, 6.341], [2.642, 0.963, 6.511], [6.151, 4.342, 5.507], [6.517, 0.387, 7.826], [2.405, 5.824, 13.696], [10.405, 9.824, 11.691], [0.917, 0.524, 11.171], [3.691, 9.83, 10.086], [9.66, 3.036, 8.036], [7.398, 5.012, 10.287], [9.029, 7.041, 8.788], [10.364, 6.546, 6.257], [6.956, 3.012, 6.051], [6.589, 1.735, 8.711], [8.534, 3.008, 5.654], [9.867, 3.431, 6.462], [9.825, 2.896, 12.782], [9.116, 8.909, 11.345], [7.341, 9.453, 5.788], [6.068, 7.347, 23.512], [8.46, 9.096, 21.505], [3.26, 0.346, 23.46], [2.791, 2.335, 19.383], [5.739, 2.097, 21.702], [9.877, 0.343, 21.991], [6.067, 0.347, 23.513], [3.211, 9.097, 21.503], [2.4, 1.606, 16.081], [4.164, 8.859, 17.765], [8.358, 9.104, 15.063], [8.32, 2.283, 19.362], [8.038, 5.06, 15.891], [7.212, 9.096, 23.09], [5.441, 9.02, 15.269], [5.598, 3.628, 18.164], [4.626, 7.346, 21.986], [6.475, 1.766, 18.657], [0.284, 0.461, 18.074], [3.329, 4.646, 14.376], [9.337, 9.51, 17.582], [5.739, 5.596, 21.7], [3.21, 2.098, 21.504], [0.818, 0.343, 23.516], [3.21, 5.6, 21.504], [3.67, 1.847, 14.294], [8.508, 3.847, 23.465], [5.673, 7.462, 18.078], [1.964, 5.594, 23.091], [6.068, 3.848, 23.514], [0.488, 9.095, 21.703], [4.327, 0.272, 19.698], [7.213, 5.596, 23.091], [1.963, 2.094, 23.091], [4.412, 3.733, 19.884], [7.212, 2.095, 23.091], [0.818, 3.844, 23.519], [3.259, 3.846, 23.459], [9.071, 5.656, 17.406], [1.955, 4.121, 19.393], [8.46, 2.097, 21.506], [3.095, 5.709, 19.43], [6.667, 9.388, 18.302], [3.26, 7.347, 23.462], [9.876, 7.344, 21.991], [4.627, 3.847, 21.987], [1.19, 0.056, 16.349], [9.645, 3.786, 19.869], [9.095, 1.669, 17.581], [8.758, 5.596, 19.332], [0.488, 5.594, 21.704], [4.54, 7.405, 19.898], [1.74, 0.12, 19.416], [3.884, 0.27, 16.147], [0.487, 2.095, 21.706], [5.235, 0.3, 17.719], [1.431, 2.149, 17.814], [9.359, 0.359, 19.838], [0.82, 7.344, 23.516], [1.965, 9.093, 23.09], [9.876, 3.844, 21.992], [9.322, 3.805, 15.154], [8.509, 7.347, 23.465], [8.509, 0.345, 23.463], [7.255, 4.14, 19.179], [8.431, 8.915, 19.31], [4.627, 0.348, 21.988], [6.84, 7.964, 14.517], [5.738, 9.097, 21.7], [7.284, 7.095, 19.188], [8.46, 5.598, 21.506], [1.687, 4.778, 12.598], [2.989, 8.194, 15.796], [10.413, 8.137, 14.972], [8.352, 0.313, 16.104], [3.828, 8.316, 10.752], [9.684, 7.396, 19.862], [1.589, 6.749, 14.724], [4.01, 2.274, 17.688], [4.621, 5.59, 18.004], [4.921, 0.231, 14.298], [4.82, 5.614, 15.509], [6.511, 3.976, 16.424], [2.04, 7.352, 19.122], [6.318, 0.63, 12.829], [2.66, 3.013, 13.023], [6.436, 0.82, 16.029], [2.079, 6.124, 10.645], [3.049, 9.052, 19.461], [6.594, 6.811, 16.255]]}, "structure_after_r2SCAN": {"cell_angstrom": [10.5, 10.5, 29.0], "elements": "Si Si O O Si O Si O O O O O Si O O O Si O O O O Si O O Si O O O O O Si O O O O O O Si O O Si O O O Si O O O O O O Si O Si O O O Si O Si Si O Si Si Si Si Si O Si O Si O O O O Hf O Hf O O Hf O O Hf Hf Hf O Hf Hf O Hf O O O O O O O O Hf Hf O O O Hf Hf O Hf O O O O O Hf O O Hf Hf O O O Hf O O O O O Hf O O O Hf Hf O O O O Hf Hf Hf O O O O Ag Ag Sn O O O O O Sn Ag O O O Sn O Ag Sn O", "tags": "111011001010100101001111001110011000111011100111001000000111101000000110222122221111121121111222212122212212221121122211112111211122212211212121111111111111111111", "positions_angstrom": [[8.517, 6.372, 12.502], [9.79, 3.996, 11.558], [9.484, 7.826, 10.133], [8.092, 8.083, 7.949], [0.17, 2.607, 9.25], [7.92, 6.056, 13.974], [3.524, 4.917, 7.974], [3.116, 3.634, 7.03], [3.737, 9.512, 13.114], [4.098, 6.416, 5.482], [4.137, 3.05, 11.597], [0.769, 2.7, 6.053], [4.224, 8.165, 12.34], [2.774, 8.664, 6.452], [2.64, 6.227, 7.615], [7.217, 1.432, 10.167], [5.498, 5.743, 6.115], [0.33, 3.83, 10.316], [1.29, 6.825, 5.527], [4.812, 10.078, 6.046], [10.392, 1.242, 10.064], [4.641, 3.474, 10.158], [9.819, 5.526, 12.118], [2.22, 10.301, 10.495], [6.309, 0.128, 6.241], [5.06, 5.32, 7.621], [8.86, 7.952, 12.621], [5.776, 7.911, 12.723], [3.448, 4.46, 9.511], [6.863, 2.955, 7.684], [2.055, 2.389, 7.009], [5.031, 2.258, 9.155], [3.342, 6.828, 12.675], [10.346, 6.828, 7.868], [1.585, 2.335, 8.568], [8.13, 5.674, 8.962], [1.539, 1.581, 12.155], [6.579, 0.302, 11.218], [5.115, 10.452, 10.59], [6.619, 6.899, 6.058], [10.11, 2.608, 14.295], [1.237, 2.643, 14.612], [7.382, 6.167, 11.391], [3.594, 10.123, 8.482], [2.75, 7.057, 6.221], [8.339, 3.817, 10.839], [5.924, 4.468, 10.137], [7.739, 9.658, 11.049], [6.418, 1.572, 5.481], [9.166, 7.465, 5.627], [9.491, 1.164, 14.604], [3.431, 10.082, 6.875], [10.021, 4.987, 6.116], [7.791, 7.989, 6.341], [2.642, 0.963, 6.511], [6.151, 4.342, 5.507], [6.517, 0.387, 7.826], [2.424, 5.82, 13.609], [10.42, 9.823, 11.675], [0.929, 0.521, 11.146], [3.703, 9.828, 10.074], [9.66, 3.036, 8.036], [7.404, 5.003, 10.271], [9.029, 7.041, 8.788], [10.364, 6.546, 6.257], [6.956, 3.012, 6.051], [6.589, 1.735, 8.711], [8.534, 3.008, 5.654], [9.867, 3.431, 6.462], [9.872, 2.922, 12.716], [9.134, 8.92, 11.314], [7.341, 9.453, 5.788], [6.084, 7.312, 23.354], [8.477, 9.061, 21.347], [3.277, 0.311, 23.302], [2.823, 2.302, 19.239], [5.756, 2.062, 21.543], [9.894, 0.308, 21.832], [6.084, 0.312, 23.354], [3.227, 9.062, 21.345], [2.428, 1.57, 15.977], [4.191, 8.821, 17.631], [8.383, 9.119, 14.958], [8.336, 2.255, 19.219], [8.061, 5.033, 15.782], [7.228, 9.061, 22.932], [5.501, 9.008, 15.205], [5.622, 3.598, 18.008], [4.642, 7.312, 21.828], [6.485, 1.738, 18.524], [0.313, 0.412, 17.94], [3.339, 4.644, 14.297], [9.355, 9.482, 17.442], [5.756, 5.561, 21.542], [3.226, 2.062, 21.345], [0.835, 0.308, 23.358], [3.226, 5.565, 21.345], [3.711, 1.836, 14.21], [8.525, 3.812, 23.306], [5.699, 7.425, 17.934], [1.98, 5.558, 22.932], [6.084, 3.812, 23.356], [0.505, 9.06, 21.544], [4.341, 0.248, 19.547], [7.229, 5.561, 22.933], [1.98, 2.059, 22.932], [4.433, 3.705, 19.729], [7.229, 2.06, 22.933], [0.834, 3.809, 23.36], [3.275, 3.811, 23.3], [9.112, 5.666, 17.264], [1.981, 4.08, 19.256], [8.476, 2.062, 21.348], [3.118, 5.664, 19.264], [6.691, 9.354, 18.164], [3.276, 7.312, 23.304], [9.892, 7.309, 21.833], [4.643, 3.812, 21.828], [1.22, 0.016, 16.216], [9.662, 3.749, 19.71], [9.118, 1.641, 17.441], [8.784, 5.564, 19.179], [0.504, 5.559, 21.546], [4.564, 7.361, 19.749], [1.755, 0.056, 19.282], [3.903, 0.227, 16.034], [0.504, 2.06, 21.547], [5.278, 0.258, 17.588], [1.435, 2.102, 17.7], [9.384, 0.329, 19.691], [0.836, 7.309, 23.357], [1.981, 9.058, 22.931], [9.892, 3.809, 21.833], [9.355, 3.772, 15.095], [8.526, 7.312, 23.307], [8.526, 0.31, 23.305], [7.278, 4.112, 19.017], [8.454, 8.875, 19.164], [4.644, 0.313, 21.829], [6.886, 7.958, 14.422], [5.755, 9.062, 21.542], [7.306, 7.061, 19.037], [8.476, 5.563, 21.347], [1.726, 4.781, 12.504], [3.041, 8.201, 15.621], [10.451, 8.153, 14.945], [8.381, 0.322, 15.977], [3.846, 8.308, 10.705], [9.707, 7.365, 19.704], [1.595, 6.743, 14.623], [4.019, 2.253, 17.531], [4.65, 5.556, 17.848], [4.966, 0.225, 14.227], [4.889, 5.602, 15.309], [6.525, 3.944, 16.272], [2.068, 7.315, 18.98], [6.357, 0.633, 12.787], [2.683, 3.018, 12.967], [6.466, 0.83, 15.902], [2.083, 6.185, 10.587], [3.069, 9.009, 19.31], [6.627, 6.778, 16.135]]}, "run_times": ["melt and quench of 2 cells with the learned potential PET-MAD, 64 runs (162 atoms): 2,588 to 4,811 s each on 4 vCPUs (AMD EPYC, Intel Xeon).", "r²SCAN relaxation, 127 runs (162 atoms): 123 to 1,212 s each on 16 vCPUs (AMD EPYC, Intel Xeon).", "HSE06 single point, 3 runs (162 atoms): 427 to 565 s each on 16 vCPUs (AMD EPYC)."]}